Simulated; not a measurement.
{"formula": "SrS3", "space_group": "Aea2", "property": "orbital make-up of the electronic states", "method": {"name": "r²SCAN+rVV10, with Löwdin's projections of the states", "program": "our DFT code", "known_error": "In our tests on 61 crystals, our DFT code and VASP agreed within 0.05 eV on a centre and 1 point on a share nine times in ten, but another choice of orbitals often changes a share by 10 to 60% of itself, and typically moves a centre by 0.1 eV, or by 0.3 for an early metal's d and 0.7 for a metal's p."}, "notes": ["Our DFT code projects the states on free atoms' orbitals, made orthogonal by Löwdin's method, and our own script averages over energy, so counts and shares are approximate.", "A shell's centre is the mean energy of the middle 80% of its filled states, over all its element's atoms, and its marks are the means around their 10% and 90% points. Its count includes its share of the bonds, so a formally empty shell has one too.", "Energies are from the valence-band top, and states are counted down to −17 eV. A shell may have gaps between its marks, so its centre is a mean and needn't be a level. Weight in a distant band can pull a mark far out, and the centre too.", "The shares of the highest filled and the lowest empty state are means over any states that are degenerate with them. Those within 0.3 eV can differ, since a flatter band nearby can outweigh that state.", "The rest of the states lies in shells that aren't named, such as most elements' outer s, or in no orbital, as between the atoms. Most metals' empty p shells aren't projected on, so their neighbours' counts and shares take in part of that weight.", "The empty d shell of Sr is projected on for the shares, and not for the counts.", "The d shell of Sr is wide enough to take in part of the neighbours' states, so its weight in the filled states can be too high.", "The remaining notes are on the crystal's structure and ground state.", "A real form can lie above another if it is made at high pressure or temperature. DFT can also misrank two forms, as r²SCAN puts rutile above anatase, and hcp Co above bcc.", "The gap in r²SCAN+rVV10 is typically 20 to 30% too narrow, by our tests."], "structure": {"cell": {"a": 6.825, "b": 8.121, "c": 7.088}, "sites": [["Sr", "4a", 0, 0, 0], ["S", "4a", 0, 0, 0.4635], ["S", "8b", 0.1394, 0.1673, 0.6405]], "relaxed_in": "r²SCAN+rVV10", "starting_structure": "a calculated one from the Materials Project"}, "values": {"filled_shells": {"S 3p": {"electrons_per_atom": 4.6, "centre_eV": -3.82, "lower_mark_eV": -7.6, "upper_mark_eV": -1.4}}, "shares_within_0.3_eV_of_the_valence_band_top_percent": {"S 3p": 95, "Sr 4d": 3, "the rest": 2}, "shares_within_0.3_eV_of_the_conduction_band_bottom_percent": {"S 3p": 56, "Sr 4d": 21, "the rest": 23}, "shares_of_the_highest_filled_state_percent": {"S 3p": 97, "Sr 4d": 2, "the rest": 1}, "shares_of_the_lowest_empty_state_percent": {"S 3p": 61, "Sr 4d": 10, "the rest": 29}}, "ground_state": {"method": "r²SCAN+rVV10", "program": "our DFT code", "energy_above_hull_meV_per_atom": 22, "magnetic_order": "none"}, "notes_on_the_results": {"notes": ["The remaining notes are on the crystal's structure and ground state.", "Another structure of this formula, one built by analogy with a form of BaS₃, in space group P-42_1m, lies 10 meV per atom below the crystal."]}, "run_times": {"this_property": ["Our DFT code, r²SCAN+rVV10 single point with density of states, 2 runs (8 atoms, 100 k-points, 968-point k-mesh for the density of states): 17 to 32 s each on 16 vCPUs (AMD EPYC).", "Of these, the runs added for the analysis of the shells (methods run: r²SCAN+rVV10) used 4.5 vCPU-minutes.", "Of these, the runs added for the analysis of the band edges (methods run: r²SCAN+rVV10) used 8.5 vCPU-minutes.", "A calculation may also rest on runs that weren't added for it."]}}